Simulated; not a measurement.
{"material": "amorphous Ge₀.₈Si₀.₂O₂ on Si", "family": "amorphous insulators on silicon, germanium and other cubic channels", "design": {"channel": "Si", "host": "Ge", "guest": "Si", "share": 0.2, "nitrogen": 0}, "what": "one cell of amorphous Ge₀.₈Si₀.₂O₂", "formula": "Ge32O80Si8", "method": "Quenched from the melt with the learned potential PET-MAD, which also gave the vibrations, and relaxed with its cell in r²SCAN (our DFT code). The gap with vibrations is from one snapshot, so its difference from the gap at rest is noisy. A gap is at Γ. It passes over one filled level for every 20 anions, and up to as many empty ones that are spread over fewer than ten atoms. The optical permittivity is from r²SCAN in VASP.", "check_against_measurements": {"summary": "This method failed its check, against internal photoemission from one group on 12 channels and photoemission from seven groups on silicon. Between channels, a change in the insulator's conduction edge over the channel's valence edge was 0.68 eV off (root mean square), where 0.5 was allowed and predicting no change gives 0.70. A change of insulator was 0.69 eV off for electrons, against 0.64, and 0.87 for holes, against 0.92. Without silica, both were about twice as far off as predicting no change. Against internal photoemission, the conduction edges of insulators other than silica lay 0.5 eV too low on silicon, on average, and 0.5 eV too high on germanium. Barriers for holes were 0.7 eV too high on average, and Al₂O₃'s and HfO₂'s on silicon 0.9 to 2.3 eV too high. Nine of the alloy channels weren't compared, SiGe among them. The channel's gap, which the barrier for electrons subtracts, is unchecked, as are the density, the permittivity and the bonds.", "properties": {}}, "caveats": ["By our own rule, a cell is partly crystallised if its cations' strongest Bragg peak is over half a perfect crystal's. Glassy ones have 0.15 to 0.4 of it, and some lie between.", "The hybrid's gaps of these glasses can miss those of real films by about 2 eV either way. Silica's is 9.9 eV against a measured 8.9 (Afanas'ev and Stesmans, 2000)."], "quench_ps": 14.7, "partly_crystallised": false, "density_g_cm3": 3.422, "optical_permittivity_zz": 2.506, "gap_ev": {"r2scan": 3.85, "hse06": 5.066, "dielectric_dependent_pbe0": 7.435, "dielectric_dependent_pbe0_with_vibrations": 7.083}, "cations": {"Ge": {"anions_around": 4.062, "median_bond_angstrom": 1.75}, "Si": {"anions_around": 4.0, "median_bond_angstrom": 1.622}}, "largest_force_left_ev_angstrom": 0.013, "structure_from_learned_potential": {"lattice_angstrom": [[12.36, 0.0, 0.0], [0.0, 12.36, 0.0], [0.0, 0.0, 12.36]], "sites_fractional": [["O", 0.6149, 0.4884, 0.3533], ["O", 0.2461, 0.5116, 0.2659], ["O", 0.4525, 0.8772, 0.7403], ["O", 0.4529, 0.6084, 0.5064], ["O", 0.8757, 0.815, 0.93], ["O", 0.6812, 0.5266, 0.9547], ["O", 0.2504, 0.1698, 0.063], ["Si", 0.0448, 0.0328, 0.1688], ["O", 0.9386, 0.6848, 0.1093], ["O", 0.5402, 0.8779, 0.1818], ["O", 0.8868, 0.3341, 0.2678], ["O", 0.7355, 0.3187, 0.9819], ["O", 0.1897, 0.4504, 0.6284], ["O", 0.654, 0.7973, 0.8399], ["Ge", 0.8376, 0.2846, 0.483], ["O", 0.2776, 0.0186, 0.6557], ["Ge", 0.8566, 0.9186, 0.2746], ["Ge", 0.5819, 0.8394, 0.3086], ["O", 0.1407, 0.9492, 0.1377], ["O", 0.2777, 0.2888, 0.2324], ["O", 0.0929, 0.2682, 0.9165], ["Si", 0.318, 0.2703, 0.1086], ["Si", 0.26, 0.4869, 0.9787], ["Ge", 0.0791, 0.0028, 0.8093], ["Ge", 0.3708, 0.6508, 0.9519], ["O", 0.6461, 0.8555, 0.6178], ["Ge", 0.419, 0.9278, 0.131], ["O", 0.8423, 0.4858, 0.106], ["O", 0.8988, 0.9792, 0.3957], ["Ge", 0.9994, 0.0806, 0.4104], ["Ge", 0.3766, 0.7202, 0.4601], ["Ge", 0.8713, 0.5843, 0.7586], ["O", 0.3312, 0.8258, 0.0783], ["O", 0.3226, 0.376, 0.4471], ["O", 0.3317, 0.9447, 0.2447], ["O", 0.0403, 0.3761, 0.0971], ["Ge", 0.1364, 0.1535, 0.9848], ["O", 0.9605, 0.0375, 0.8787], ["O", 0.6557, 0.9358, 0.3922], ["O", 0.847, 0.7801, 0.2862], ["Si", 0.575, 0.4398, 0.2375], ["O", 0.6527, 0.3389, 0.2029], ["Ge", 0.2534, 0.6463, 0.3063], ["O", 0.8015, 0.5808, 0.2858], ["O", 0.7978, 0.9524, 0.7792], ["Ge", 0.7365, 0.0568, 0.118], ["O", 0.501, 0.8193, 0.4315], ["O", 0.9901, 0.5285, 0.7129], ["O", 0.0104, 0.5112, 0.2852], ["Ge", 0.695, 0.3891, 0.6746], ["Ge", 0.0058, 0.4692, 0.4214], ["O", 0.6263, 0.318, 0.7742], ["Ge", 0.5699, 0.7987, 0.7268], ["Ge", 0.234, 0.8557, 0.1832], ["O", 0.8823, 0.4199, 0.4723], ["O", 0.7387, 0.2398, 0.391], ["O", 0.1709, 0.7417, 0.2373], ["O", 0.8414, 0.719, 0.7213], ["Ge", 0.6794, 0.2407, 0.8786], ["O", 0.4815, 0.0051, 0.5553], ["O", 0.0436, 0.5792, 0.5027], ["Ge", 0.7927, 0.8166, 0.8151], ["Ge", 0.3227, 0.3991, 0.3078], ["O", 0.7824, 0.1579, 0.8266], ["O", 0.0538, 0.0995, 0.2815], ["O", 0.1353, 0.4733, 0.937], ["O", 0.4432, 0.0265, 0.0345], ["Ge", 0.947, 0.4311, 0.1866], ["Ge", 0.206, 0.3541, 0.5253], ["O", 0.3324, 0.8177, 0.5566], ["O", 0.0986, 0.3619, 0.4332], ["O", 0.8774, 0.5954, 0.903], ["O", 0.3023, 0.7474, 0.8683], ["O", 0.5104, 0.6635, 0.9865], ["Si", 0.045, 0.3804, 0.9647], ["O", 0.5525, 0.6611, 0.7001], ["O", 0.033, 0.1199, 0.0734], ["Ge", 0.6889, 0.6063, 0.3682], ["O", 0.6348, 0.7123, 0.2906], ["Si", 0.6178, 0.6033, 0.0419], ["O", 0.8127, 0.159, 0.1789], ["O", 0.608, 0.1116, 0.1314], ["Si", 0.8301, 0.0439, 0.8697], ["O", 0.6861, 0.638, 0.5055], ["O", 0.5689, 0.1666, 0.9278], ["O", 0.0832, 0.7027, 0.9293], ["O", 0.3822, 0.7112, 0.3117], ["O", 0.71, 0.6896, 0.0878], ["Ge", 0.5804, 0.9164, 0.5103], ["O", 0.1161, 0.04, 0.48], ["O", 0.0681, 0.0814, 0.6929], ["Ge", 0.816, 0.6825, 0.1847], ["O", 0.4532, 0.4033, 0.2577], ["Ge", 0.9488, 0.7014, 0.9705], ["O", 0.944, 0.1894, 0.4825], ["O", 0.5938, 0.4526, 0.5997], ["O", 0.1781, 0.0527, 0.8959], ["O", 0.5766, 0.5294, 0.1423], ["O", 0.7738, 0.022, 0.9876], ["O", 0.2439, 0.6563, 0.4488], ["O", 0.2965, 0.378, 0.0386], ["Ge", 0.1714, 0.0947, 0.598], ["Ge", 0.1673, 0.7445, 0.8213], ["Ge", 0.3807, 0.9294, 0.6268], ["Ge", 0.7623, 0.2679, 0.2537], ["O", 0.2182, 0.2267, 0.5842], ["Ge", 0.8005, 0.4468, 0.9745], ["O", 0.7685, 0.4912, 0.7413], ["O", 0.9394, 0.9559, 0.1677], ["O", 0.1647, 0.6695, 0.7001], ["O", 0.3445, 0.5244, 0.8825], ["O", 0.7346, 0.9476, 0.2077], ["O", 0.2819, 0.5972, 0.0538], ["Si", 0.5148, 0.138, 0.0438], ["Ge", 0.5708, 0.5898, 0.5791], ["O", 0.9248, 0.3985, 0.915], ["O", 0.1111, 0.8685, 0.7794], ["Ge", 0.1026, 0.5627, 0.6322], ["O", 0.4435, 0.2355, 0.0926], ["O", 0.7712, 0.2907, 0.6076]]}, "structure_after_r2scan": {"lattice_angstrom": [[12.244, 0.381, -0.034], [0.381, 12.337, -0.121], [-0.034, -0.121, 12.311]], "sites_fractional": [["O", 0.6213, 0.5016, 0.3501], ["O", 0.2393, 0.5195, 0.287], ["O", 0.4541, 0.8885, 0.7592], ["O", 0.4686, 0.6186, 0.487], ["O", 0.8693, 0.8113, 0.9365], ["O", 0.6818, 0.5279, 0.9538], ["O", 0.2424, 0.1744, 0.0705], ["Si", 0.0377, 0.032, 0.1571], ["O", 0.942, 0.6651, 0.1055], ["O", 0.5415, 0.8788, 0.1731], ["O", 0.8921, 0.3181, 0.2624], ["O", 0.7312, 0.3125, 0.9864], ["O", 0.1981, 0.4433, 0.6323], ["O", 0.654, 0.7926, 0.8394], ["Ge", 0.8432, 0.2885, 0.4863], ["O", 0.2626, 0.0103, 0.6709], ["Ge", 0.8671, 0.9126, 0.2737], ["Ge", 0.5987, 0.8635, 0.3008], ["O", 0.1304, 0.9421, 0.1138], ["O", 0.2797, 0.2966, 0.2387], ["O", 0.0995, 0.2697, 0.9094], ["Si", 0.3106, 0.2743, 0.1123], ["Si", 0.2527, 0.4938, 0.9834], ["Ge", 0.0761, 0.0041, 0.8076], ["Ge", 0.3634, 0.6565, 0.9605], ["O", 0.6312, 0.8477, 0.6113], ["Ge", 0.4178, 0.9257, 0.1182], ["O", 0.8354, 0.4756, 0.111], ["O", 0.9083, 0.975, 0.3939], ["Ge", 0.0058, 0.0749, 0.4064], ["Ge", 0.3893, 0.7358, 0.4476], ["Ge", 0.872, 0.5787, 0.7569], ["O", 0.3368, 0.8187, 0.0656], ["O", 0.3311, 0.3685, 0.4524], ["O", 0.3222, 0.9489, 0.2255], ["O", 0.0427, 0.3702, 0.0931], ["Ge", 0.1335, 0.1551, 0.985], ["O", 0.956, 0.0303, 0.8814], ["O", 0.6481, 0.958, 0.4013], ["O", 0.8744, 0.7747, 0.2787], ["Si", 0.575, 0.4488, 0.239], ["O", 0.6507, 0.3402, 0.2044], ["Ge", 0.2563, 0.6578, 0.3056], ["O", 0.8119, 0.5812, 0.29], ["O", 0.7929, 0.9469, 0.7801], ["Ge", 0.733, 0.0467, 0.1232], ["O", 0.4951, 0.8407, 0.4105], ["O", 0.9884, 0.5137, 0.703], ["O", 0.0134, 0.4959, 0.284], ["Ge", 0.6956, 0.3909, 0.6784], ["Ge", 0.0111, 0.4625, 0.4213], ["O", 0.6248, 0.3253, 0.7774], ["Ge", 0.5657, 0.7974, 0.7278], ["Ge", 0.2321, 0.8545, 0.1667], ["O", 0.8859, 0.4211, 0.4709], ["O", 0.7394, 0.2512, 0.397], ["O", 0.1706, 0.7495, 0.2289], ["O", 0.8457, 0.7153, 0.7193], ["Ge", 0.672, 0.2403, 0.8804], ["O", 0.4681, 0.0154, 0.5674], ["O", 0.0534, 0.5736, 0.4986], ["Ge", 0.792, 0.8118, 0.8163], ["Ge", 0.3252, 0.4046, 0.3159], ["O", 0.7752, 0.1522, 0.8271], ["O", 0.0588, 0.0857, 0.2762], ["O", 0.127, 0.4788, 0.9386], ["O", 0.4391, 0.0248, 0.0234], ["Ge", 0.9462, 0.4192, 0.1874], ["Ge", 0.2149, 0.3446, 0.5288], ["O", 0.3695, 0.8129, 0.572], ["O", 0.1056, 0.3508, 0.4365], ["O", 0.886, 0.5928, 0.8991], ["O", 0.2986, 0.7458, 0.8639], ["O", 0.5054, 0.6663, 0.9883], ["Si", 0.0447, 0.3818, 0.9611], ["O", 0.5487, 0.6603, 0.6995], ["O", 0.0254, 0.1271, 0.0698], ["Ge", 0.6975, 0.6135, 0.3717], ["O", 0.6614, 0.7338, 0.3014], ["Si", 0.6165, 0.6067, 0.0438], ["O", 0.8032, 0.1453, 0.1919], ["O", 0.5999, 0.1008, 0.1314], ["Si", 0.8246, 0.0373, 0.8716], ["O", 0.6976, 0.6324, 0.5119], ["O", 0.5637, 0.168, 0.9272], ["O", 0.0861, 0.7086, 0.9308], ["O", 0.3886, 0.7072, 0.298], ["O", 0.7086, 0.6884, 0.0924], ["Ge", 0.5656, 0.9238, 0.5099], ["O", 0.1228, 0.0351, 0.4811], ["O", 0.0581, 0.0891, 0.6954], ["Ge", 0.8211, 0.6776, 0.1854], ["O", 0.4533, 0.4174, 0.2625], ["Ge", 0.9515, 0.6959, 0.9695], ["O", 0.9507, 0.1875, 0.4796], ["O", 0.5947, 0.4526, 0.5963], ["O", 0.1756, 0.0494, 0.8966], ["O", 0.5753, 0.5338, 0.1416], ["O", 0.7678, 0.0179, 0.9895], ["O", 0.249, 0.6955, 0.4445], ["O", 0.2876, 0.3834, 0.0447], ["Ge", 0.165, 0.0949, 0.6028], ["Ge", 0.1629, 0.7446, 0.8179], ["Ge", 0.381, 0.9341, 0.643], ["Ge", 0.7618, 0.2667, 0.2582], ["O", 0.2255, 0.2175, 0.5882], ["Ge", 0.7951, 0.4366, 0.9791], ["O", 0.7644, 0.4955, 0.7418], ["O", 0.928, 0.9641, 0.1592], ["O", 0.1549, 0.6647, 0.6995], ["O", 0.3397, 0.527, 0.891], ["O", 0.7327, 0.9366, 0.2166], ["O", 0.2726, 0.6044, 0.0604], ["Si", 0.5092, 0.1335, 0.0401], ["Ge", 0.5757, 0.5919, 0.5759], ["O", 0.9198, 0.3929, 0.9135], ["O", 0.1046, 0.8685, 0.772], ["Ge", 0.1026, 0.5549, 0.6327], ["O", 0.4369, 0.2338, 0.0926], ["O", 0.7836, 0.2931, 0.6147]]}, "run_times": ["r²SCAN and HSE06 on the channel's crystal in our DFT code (8 atoms): 26 s on 16 vCPUs (Intel Xeon).", "melt, quench and vibrations of the glass with PET-MAD, 6 runs (120 atoms): 2,340 to 3,196 s each on 4 vCPUs (AMD EPYC).", "r²SCAN relaxation of the glass in our DFT code, 6 runs (120 atoms): 107 to 389 s each on 16 vCPUs (AMD EPYC, Intel Xeon).", "levels of the glass in our DFT code, once with HSE06 and twice with dielectric-dependent PBE0, 6 runs (120 atoms): 426 to 855 s each on 16 vCPUs (AMD EPYC, Intel Xeon).", "melt and quench of the insulator on the channel with PET-MAD, 10 runs (224 atoms): 963 to 1,662 s each on 16 vCPUs (AMD EPYC, Intel Xeon).", "r²SCAN relaxation of the stack in our DFT code, 10 runs (224 atoms): 125 to 294 s each on 16 vCPUs (AMD EPYC, Intel Xeon)."]}